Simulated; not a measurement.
{"formula": "PdAgAu4", "space_group": "P-1", "property": "relaxed structure and formation energy", "method": {"name": "r²SCAN", "program": "dft", "known_error": "On alloys and other crystals with few anions or none in our tests, it missed measured formation enthalpies by 0.05 eV per atom and volumes by 1.5% on average. Its competing phases and elements may have used any of our builds. Put on one zero, their energies agreed within 0.13 meV per atom in nine of ten, but about one magnetic run in fifty ended in another state."}, "notes": ["A learned potential took the relaxation's first steps, and DFT finished it. No distortion of lower symmetry was looked for, except any that an order of spins or orbitals brings, so the crystal may be unstable against one.", "The values with spin–orbit coupling rest on a further run, with no atom moved. All the others leave it out.", "The hull is built from a list of measured and predicted phases of these elements, in the same method. Most of those were relaxed by a learned potential and then loosely by DFT, which in a few left the potential's cell as it was.", "In our tests the cohesive energies of 22 transition metals missed by 0.4 eV per atom on average, and a compound carries its elements' errors in proportion.", "The states at the Fermi level are averaged over about 0.1 eV.", "A label such as Au1 counts that element's sites, in the structure's order.", "The formation energy is relative to fcc Pd (ferromagnetic in r²SCAN, unlike the real metal; the moments lower that metal by about 10 meV per Pd atom), fcc Ag and fcc Au.", "Our list of phases has no other structure of this formula, so none was compared."], "values": {"formation_energy_eV_per_atom": -0.074, "energy_above_hull_meV_per_atom": 17, "cohesive_energy_eV_per_atom": 3.52, "band_gap_eV": 0.0, "states_at_fermi_level_per_eV_per_atom": 0.28, "unenhanced_sommerfeld_coefficient_mJ_per_K2_per_mol_of_atoms": 0.66, "density_g_per_cm3": 16.27, "volume_Å3_per_atom": 17.04, "magnetic_order": "none", "formation_energy_with_spin_orbit_eV_per_atom": -0.076, "band_gap_with_spin_orbit_eV": 0.0, "states_at_fermi_level_with_spin_orbit_per_eV_per_atom": 0.3, "dimensions_of_bonding": 3, "is_polar": false, "nearest_neighbours_Å": {"Au–Au": 2.82, "Pd–Au": 2.82, "Ag–Au": 2.86}, "neighbours": {"Pd": "10 Au at 2.82 to 2.90 Å and 2 Pd at 2.94 and 2.95 Å [anticuboctahedron]", "Ag": "10 Au at 2.86 to 2.94 Å and 2 Ag at 2.95 Å [anticuboctahedron]", "Au1": "2 Pd at 2.84 and 2.88 Å, 7 Au at 2.85 to 2.97 Å and 3 Ag (1 at 2.86, 1 at 2.89 and 1 at 2.93 Å) [anticuboctahedron]", "Au2": "1 Pd at 2.84 Å, 7 Au at 2.86 to 2.97 Å and 4 Ag at 2.86 to 2.91 Å [anticuboctahedron]", "Au3": "7 Au at 2.82 to 2.97 Å, 3 Pd (1 at 2.82, 1 at 2.87 and 1 at 2.88 Å) and 2 Ag at 2.89 and 2.94 Å [anticuboctahedron]", "Au4": "7 Au at 2.82 to 2.97 Å, 4 Pd at 2.85 to 2.90 Å and 1 Ag at 2.89 Å [anticuboctahedron]"}, "lowest_mixture_of_other_formulas": [{"formula": "AgAu3", "space_group": "Pm-3m", "share_of_atoms": 0.364, "formation_energy_eV_per_atom": -0.06, "structure_is_from": "the Materials Project"}, {"formula": "Pd3Au8", "space_group": "C2/m", "share_of_atoms": 0.333, "formation_energy_eV_per_atom": -0.099, "structure_is_from": "Alexandria"}, {"formula": "PdAgAu2", "space_group": "P4/mmm", "share_of_atoms": 0.303, "formation_energy_eV_per_atom": -0.122, "structure_is_from": "Alexandria"}], "energy_above_that_mixture_meV_per_atom": 17}, "structure": {"cell": {"a": 4.954, "b": 5.632, "c": 8.595, "alpha": 104.9, "beta": 90.21, "gamma": 116.98}, "sites": [["Pd", "2i", 0.0393, 0.249, 0.4557], ["Ag", "2i", 0.4536, 0.7487, 0.0434], ["Au", "2i", 0.0394, 0.2465, 0.7858], ["Au", "2i", 0.0437, 0.2475, 0.1252], ["Au", "2i", 0.4525, 0.7436, 0.7062], ["Au", "2i", 0.4611, 0.751, 0.3796]], "relaxed_in": "r²SCAN", "before_relaxation": {"source": "a calculated one from the Alexandria database", "space_group": "P-1", "cell": {"a": 5.015, "b": 5.593, "c": 8.69, "alpha": 104.85, "beta": 90.06, "gamma": 115.78}, "sites": [["Pd", "2i", 0.0392, 0.2488, 0.4575], ["Ag", "2i", 0.4546, 0.749, 0.0418], ["Au", "2i", 0.0396, 0.2468, 0.7875], ["Au", "2i", 0.0429, 0.2482, 0.1267], ["Au", "2i", 0.4529, 0.7449, 0.7042], ["Au", "2i", 0.4615, 0.7504, 0.3779]]}}, "notes_on_the_results": {"notes": ["No lower state came from starting with parallel spins."]}, "run_times": {"relaxation_and_ground_state": ["The learned potential PET-MAD, first guess at the structure, which DFT may not use (12 atoms): 14 s on 4 vCPUs (AMD EPYC).", "r²SCAN single point (12 atoms, 40 k-points, spin-polarised): 17 s on 4 vCPUs (AMD EPYC).", "r²SCAN single point, 4 runs (12 atoms): from 14 s (168 k-points, light settings) to 31 s (450 k-points) on 16 vCPUs (AMD EPYC), summing to 77 s.", "r²SCAN relaxation, 2 runs (12 atoms, 5 steps): 19 s (192 k-points) and 44 s (450 k-points) on 16 vCPUs (AMD EPYC).", "r²SCAN single point with band energies (12 atoms, 224 k-points, bands at 562 k-points): 29 s on 16 vCPUs (AMD EPYC).", "r²SCAN single point with density of states (12 atoms, 90 k-points, 720-point k-mesh for the density of states): 18 s on 16 vCPUs (AMD EPYC).", "r²SCAN+SOC single point with density of states (12 atoms, 90 k-points, 720-point k-mesh for the density of states): 1.8 min on 16 vCPUs (AMD EPYC).", "Together these used 81 vCPU-minutes."]}}